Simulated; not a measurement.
{"reaction": "In(iPr-fmd)3 + H2O → In(OH)(iPr-fmd)2 + HiPr-fmd", "what": "Exchange of iPr-fmd in tris(N,N'-diisopropylformamidinato)indium with H2O, in the gas", "ligands": {"iPr-fmd": "N,N'-diisopropylformamidinato", "OH": "hydroxo"}, "about": "Each species is calculated as one uncharged molecule in vacuum, in its lowest form found, whatever its form in a real solid, liquid or vapour. Molecules are chosen to fill series, and some have never been made.", "series": ["Exchange of iPr-fmd in M(iPr-fmd)3 with H2O, in the gas", "Exchange of X in InX3 with H2O, in the gas", "Exchange of iPr-fmd in In(iPr-fmd)3 with a co-reactant, in the gas"], "method": {"program": "The DFT code, in Gaussian basis sets, with all electrons and scalar relativity (X2C).", "structures": "Shapes, conformers and spins were searched with the learned potential OrbMol-v2. The lowest few of each spin were then relaxed in PBE0-D3(BJ), which also gave the harmonic vibrations. That used x2c-TZVPPall on C and H, and the energies' basis on other atoms.", "energies": "Single points on those structures, each with a search for lower electronic states, in x2c-TZVPPall (quadruple zeta from K on) with added diffuse functions, and with no counterpoise correction. Open shells are unrestricted, and so is a singlet where that lowers it. Each species has the spin that is lowest in ωB97M-V, which is the main method. ωB97M(2) is a double hybrid.", "thermal_terms": "An ideal gas at 1 bar, of rigid rotors with PBE0-D3(BJ)'s unscaled harmonic vibrations. The entropy of modes under about 100 cm⁻¹ is damped by Grimme's formula. Only one conformer counts, so entropies and free energies of floppy molecules are rough. All the methods share these terms, and the spin–orbit shift.", "charges_and_bond_orders": "Intrinsic charges and spin populations come from the DFT code's own form of intrinsic atomic orbitals, and bond orders are Wiberg–Mayer indices in similar orbitals.", "spin_orbit_coupling": "Its shift is that of self-consistent two-component PBE0, in a triple-zeta basis with spin–orbit core potentials on heavy atoms. A light degenerate radical has its first-order lowering instead, and a free F, Cl or Br atom has its hydride's shift plus that lowering (an atom's from the DFT code's built-in PBE atom)."}, "check_against_measurements": "This reaction counts as unchecked, as the check had too few cases like it. On 30 measured exchange enthalpies (nearly all the mean, per ligand, of replacing all of a centre's halides, methyls or hydrides with HF or water), ωB97M-V is off by a mean of 5 kJ/mol (11%), and passes the marks that were set beforehand.", "check_of_the_search": "Of 139 random reactions that were searched again, with 2.5 times the effort and other random starts, 0 of 263 species and 2 of 32 saddles came out over 4 kJ/mol lower. The largest fall in a barrier was 41 kJ/mol (13%). The reaction enthalpies moved by a mean of 0.1 kJ/mol (0.04%). That leaves out 1 whose repeat hadn't ended.", "products_less_reactants": {"enthalpy_at_298_K_kJ_per_mol": {"ωB97M-V": 57.0, "PBE0-D3(BJ)": 52.6, "r²SCAN-D4": 48.8, "ωB97M(2)": 55.4}, "agreement": "The 4 values agree on its sign. They span 8 kJ/mol, or 14% of ωB97M-V's.", "its_parts_kJ_per_mol": {"ωB97M-V electronic energy": 55.4, "spin–orbit shift": -0.1, "PBE0-D3(BJ) zero-point energy": 5.1, "heating to 298 K": -3.5}, "PBE0-D3(BJ)_entropy_at_298_K_J_per_mol_K": 94, "ωB97M-V_Gibbs_energy_at_1_bar_kJ_per_mol": {"298 K": 29, "500 K": 8, "700 K": -12}, "D3(BJ)_dispersion's_part_of_PBE0's_value_kJ_per_mol": 42.6}, "barrier": {"path": "One step, in the reactant's spin, in which one molecule of the co-reactant binds to the centre, and passes a hydrogen to the leaving ligand's donor atom. No other mechanism was searched, and one may be faster. Any complex of the two reactants isn't calculated here. Where a Lewis acid meets a base such as NH3 or H2O, the barrier from their complex can be higher by 100 kJ/mol or more.", "search": "It's the lowest found in 48 tries with the learned potential OrbMol-v2, refined in ωB97M-V. Only the potential's own saddle, which lies close by, was followed downhill to both sides.", "check_against_measurements": "This kind of step is unchecked, as the check had no such case. A check on 9 measured activation energies (of β-hydride elimination from alkyls of B, Al and Ga, and of the decay of SiH4, Si2H6 and GeH4) missed its marks, as only 5 gave a saddle in PBE0. With ωB97M-V added for such saddles, 9 of the same cases give one, and ωB97M-V is off by a mean of 10 kJ/mol (6.3%), and most on Si2H6, whose saddle lies under its products. Its changes between like molecules are 83% off, and too few are clear for a verdict.", "notes": ["PBE0-D3(BJ) gave no saddle here that could be followed down to both sides, so for this barrier the structures and vibrations of the saddle and the reactants are ωB97M-V's.", "The saddle lies below the separate reactants, which first bind to each other.", "In enthalpy the saddle lies below the separate products, so parting those takes more than this barrier."], "from_the_separate_reactants_to_the_saddle_without_tunnelling": {"enthalpy_at_298_K_kJ_per_mol": {"ωB97M-V": -35.3, "PBE0-D3(BJ)": -38.7, "r²SCAN-D4": -47.4, "ωB97M(2)": -31.5}, "agreement": "The 4 values agree on its sign. They span 16 kJ/mol, or 45% of ωB97M-V's.", "its_parts_kJ_per_mol": {"ωB97M-V electronic energy": -31.1, "spin–orbit shift": 0.0, "ωB97M-V zero-point energy": 1.6, "heating to 298 K": -5.9}, "ωB97M-V_entropy_at_298_K_J_per_mol_K": -144, "ωB97M-V_Gibbs_energy_at_1_bar_kJ_per_mol": {"298 K": 8, "500 K": 37, "700 K": 65}, "D3(BJ)_dispersion's_part_of_PBE0's_value_kJ_per_mol": -10.3}, "saddle_in_ωB97M-V_with_PBE0's_charges_and_orders": {"imaginary_wavenumber_cm⁻¹": 232, "breaking": [{"bond": "O–H", "length_Å": 1.114, "order": 0.49}, {"bond": "In–N", "length_Å": 3.362, "order": 0.0}], "forming": [{"bond": "N–H", "length_Å": 1.386, "order": 0.36}, {"bond": "In–O", "length_Å": 2.222, "order": 0.36}], "moving_hydrogen's_intrinsic_charge_e": 0.34, "centre's_intrinsic_charge_e": 1.05, "atoms_Å": "In 0.000 0.000 0.000; C -0.735 2.967 -2.580; C -0.924 1.519 -3.019; C -2.403 1.146 -3.025; N -0.190 0.644 -2.127; C 0.738 -0.186 -2.533; N 1.377 -0.861 -1.603; C 2.306 -1.920 -1.972; C 3.700 -1.368 -2.266; C 2.348 -2.952 -0.855; H -1.301 3.648 -3.218; H 0.317 3.248 -2.616; H -1.085 3.086 -1.552; H -0.525 1.403 -4.035; H -2.971 1.816 -3.672; H -2.544 0.124 -3.377; H -2.799 1.219 -2.011; H 0.962 -0.316 -3.597; H 1.939 -2.417 -2.879; H 4.110 -0.883 -1.379; H 3.664 -0.628 -3.066; H 4.380 -2.166 -2.567; H 3.008 -3.781 -1.113; H 1.350 -3.342 -0.656; H 2.716 -2.496 0.066; C -1.837 3.008 4.153; C -1.262 3.631 2.885; C -2.313 4.463 2.157; N -0.761 2.591 2.002; C 0.503 2.569 1.701; N 1.100 1.686 0.914; C 2.531 1.900 0.677; C 2.802 2.279 -0.775; C 3.334 0.674 1.094; H -1.074 2.439 4.684; H -2.231 3.773 4.823; H -2.652 2.327 3.898; H -0.432 4.291 3.170; H -1.888 4.930 1.269; H -3.140 3.826 1.839; H -2.712 5.244 2.805; H 1.145 3.347 2.135; H 2.853 2.738 1.306; H 2.239 3.172 -1.046; H 3.864 2.477 -0.927; H 2.506 1.469 -1.441; H 2.987 -0.207 0.553; H 4.394 0.810 0.873; H 3.226 0.487 2.162; C -1.645 -3.031 -2.224; C -2.208 -2.782 -0.829; C -3.583 -2.125 -0.907; N -1.294 -1.942 -0.081; C -0.860 -2.281 1.099; N -0.012 -1.461 1.693; C 0.472 -1.743 3.034; C 0.488 -0.459 3.854; C 1.850 -2.398 3.004; H -2.318 -3.652 -2.816; H -1.511 -2.077 -2.737; H -0.673 -3.522 -2.167; H -2.313 -3.749 -0.316; H -4.008 -1.999 0.090; H -3.495 -1.139 -1.367; H -4.275 -2.723 -1.501; H -1.185 -3.205 1.592; H -0.224 -2.444 3.513; H -0.507 -0.016 3.896; H 0.833 -0.648 4.871; H 1.155 0.270 3.390; H 2.203 -2.617 4.013; H 1.821 -3.330 2.438; H 2.572 -1.736 2.524; O -1.928 0.954 0.557; H -1.550 1.699 1.293; H -2.468 0.286 0.989"}}, "rates": {"method": "Transition-state theory for this one path, with no tunnelling or recrossing, for a free precursor molecule in 100 Pa of the co-reactant. It's capped where the step or its reverse would outrun the collisions of hard spheres 5 Å across. Where the two bind by over about 90 kJ/mol, most of the precursor can be held as their complex, and reacts more slowly than this. It's the forward rate alone, in the high-pressure limit, so a small molecule at a reactor's pressure can be far slower, and a surface far faster. The rates aren't checked against measurements, and an error of 10 kJ/mol changes one 8-fold at 300 °C. The methods share their entropies, whose error can be tenfold too, and isn't in the spread.", "200 °C": {"log10_of_the_rate_per_s": {"ωB97M-V": 5.3, "PBE0-D3(BJ)": 5.8, "r²SCAN-D4": 6.2, "ωB97M(2)": 5.5}, "spread_across_methods_in_powers_of_ten": 0.9, "in_ωB97M-V": {"set_by": "the products' parting", "ΔH_kJ_per_mol": 56, "log10_of_the_prefactor_of_exp(−ΔH/RT)_per_s": 11.5}}, "300 °C": {"log10_of_the_rate_per_s": {"ωB97M-V": 5.8, "PBE0-D3(BJ)": 6.1, "r²SCAN-D4": 6.9, "ωB97M(2)": 5.4}, "spread_across_methods_in_powers_of_ten": 1.4, "in_ωB97M-V": {"set_by": "the saddle", "ΔH_kJ_per_mol": -36, "log10_of_the_prefactor_of_exp(−ΔH/RT)_per_s": 2.5}}, "400 °C": {"log10_of_the_rate_per_s": {"ωB97M-V": 5.4, "PBE0-D3(BJ)": 5.6, "r²SCAN-D4": 6.3, "ωB97M(2)": 5.1}, "spread_across_methods_in_powers_of_ten": 1.2, "in_ωB97M-V": {"set_by": "the saddle", "ΔH_kJ_per_mol": -35, "log10_of_the_prefactor_of_exp(−ΔH/RT)_per_s": 2.7}}}, "species": [{"species": "In(iPr-fmd)3", "name": "tris(N,N'-diisopropylformamidinato)indium", "formula": "C21H45InN6", "spin": "singlet", "starts_relaxed": {"by the learned potential": 52, "by DFT, until clearly higher": 1}, "in_PBE0-D3(BJ)": {"bonds_to_the_centre": [{"ligand": "iPr-fmd", "count": 3, "binds": "by 2 of its 2 possible donor atoms", "distances_Å": {"In–N": [2.261, 2.261]}, "sum_of_those_bonds'_orders": 0.85, "ligand's_intrinsic_charge_e": -0.33}], "angles_degrees": {"N–In–N": [59, 102, 152, 153]}, "centre's_charge_e": {"intrinsic": 1.0, "Bader": 1.82}, "dipole_moment_D": 0.0, "highest_filled_level_eV": -5.67, "orbital_gap_eV": 5.42, "zero_point_energy_kJ_per_mol": 1705.0, "entropy_at_298_K_J_per_mol_K": 888, "strongest_harmonic_infrared_bands_[cm⁻¹,km/mol]": [[1377, 305], [1635, 472], [1660, 1401], [3041, 368], [3126, 445]], "atoms_Å": "In 0.000 0.000 0.000; C -0.331 2.999 -2.678; C -0.840 1.611 -3.044; C -2.360 1.566 -3.014; N -0.286 0.620 -2.155; C 0.595 -0.259 -2.564; N 1.170 -1.005 -1.654; C 2.014 -2.120 -2.007; C 3.368 -2.002 -1.325; C 1.337 -3.435 -1.645; H -0.772 3.764 -3.320; H 0.754 3.048 -2.772; H -0.590 3.225 -1.641; H -0.511 1.384 -4.069; H -2.787 2.302 -3.698; H -2.726 0.578 -3.295; H -2.720 1.790 -2.008; H 0.842 -0.366 -3.628; H 2.176 -2.105 -3.095; H 3.242 -2.016 -0.241; H 3.862 -1.069 -1.599; H 4.019 -2.834 -1.601; H 1.981 -4.287 -1.874; H 0.401 -3.550 -2.193; H 1.106 -3.450 -0.578; C -2.370 1.520 2.891; C -1.841 2.440 1.799; C -2.940 2.795 0.810; N -0.726 1.826 1.120; C 0.496 2.277 1.251; N 1.464 1.559 0.737; C 2.819 2.048 0.665; C 3.209 2.323 -0.781; C 3.779 1.059 1.307; H -1.600 1.326 3.639; H -3.238 1.956 3.390; H -2.664 0.562 2.456; H -1.492 3.369 2.273; H -2.566 3.471 0.039; H -3.310 1.892 0.323; H -3.780 3.276 1.315; H 0.702 3.221 1.770; H 2.878 2.995 1.222; H 2.565 3.087 -1.216; H 4.246 2.659 -0.854; H 3.097 1.411 -1.373; H 3.745 0.107 0.775; H 4.805 1.430 1.272; H 3.511 0.878 2.349; C -2.642 -2.568 -1.649; C -2.911 -2.008 -0.258; C -4.011 -0.959 -0.300; N -1.704 -1.454 0.305; C -1.090 -2.020 1.314; N 0.085 -1.548 1.647; C 0.763 -1.974 2.847; C 0.803 -0.842 3.865; C 2.166 -2.462 2.524; H -3.556 -2.957 -2.102; H -2.243 -1.780 -2.292; H -1.906 -3.371 -1.605; H -3.250 -2.834 0.385; H -4.218 -0.571 0.698; H -3.706 -0.123 -0.934; H -4.934 -1.374 -0.710; H -1.543 -2.858 1.859; H 0.202 -2.811 3.287; H -0.206 -0.544 4.150; H 1.347 -1.138 4.765; H 1.300 0.028 3.429; H 2.680 -2.802 3.426; H 2.137 -3.286 1.810; H 2.752 -1.652 2.086"}}, {"species": "H2O", "name": "water", "formula": "H2O", "smiles": "O", "spin": "singlet"}, {"species": "In(OH)(iPr-fmd)2", "name": "bis(N,N'-diisopropylformamidinato)(hydroxo)indium", "formula": "C14H31InN4O", "spin": "singlet", "starts_relaxed": {"by the learned potential": 68, "by DFT, until clearly higher": 2}, "in_PBE0-D3(BJ)": {"bonds_to_the_centre": [{"ligand": "OH", "count": 1, "distances_Å": {"In–O": 2.005}, "bond_order": 0.74, "relaxed_force_constant_N_per_m": 268, "ligand's_intrinsic_charge_e": -0.51}, {"ligand": "iPr-fmd", "count": 1, "binds": "by 2 of its 2 possible donor atoms", "distances_Å": {"In–N": [2.192, 2.303]}, "sum_of_those_bonds'_orders": 0.87, "ligand's_intrinsic_charge_e": -0.32}, {"ligand": "iPr-fmd", "count": 1, "binds": "by 2 of its 2 possible donor atoms", "distances_Å": {"In–N": [2.202, 2.256]}, "sum_of_those_bonds'_orders": 0.9, "ligand's_intrinsic_charge_e": -0.3}], "angles_degrees": {"N–In–N": [60, 105, 106, 112, 156], "N–In–O": [100, 104, 124]}, "centre's_charge_e": {"intrinsic": 1.13, "Bader": 1.82}, "dipole_moment_D": 3.41, "highest_filled_level_eV": -6.0, "orbital_gap_eV": 5.71, "zero_point_energy_kJ_per_mol": 1170.4, "entropy_at_298_K_J_per_mol_K": 735, "strongest_harmonic_infrared_bands_[cm⁻¹,km/mol]": [[1244, 137], [1374, 245], [1627, 208], [1647, 1158], [3127, 333]], "atoms_Å": "In 0.000 0.000 0.000; O -0.970 -0.902 1.506; H -1.797 -1.282 1.210; C -0.895 -2.768 -3.005; C -1.872 -1.684 -2.583; C -2.987 -2.266 -1.724; N -1.182 -0.633 -1.873; C -1.400 0.628 -2.138; N -0.898 1.514 -1.307; C -0.891 2.931 -1.581; C 0.534 3.416 -1.812; C -1.556 3.692 -0.446; H -1.404 -3.560 -3.557; H -0.431 -3.216 -2.123; H -0.104 -2.359 -3.635; H -2.326 -1.256 -3.489; H -3.528 -3.050 -2.258; H -2.568 -2.704 -0.815; H -3.699 -1.492 -1.432; H -1.977 0.943 -3.016; H -1.468 3.105 -2.500; H 1.142 3.212 -0.927; H 0.558 4.490 -2.007; H 0.987 2.899 -2.659; H -2.584 3.356 -0.304; H -1.013 3.526 0.487; H -1.565 4.766 -0.646; C 2.871 -2.420 -1.570; C 2.977 -0.904 -1.534; C 2.642 -0.292 -2.888; N 2.110 -0.365 -0.513; C 2.540 0.450 0.426; N 1.633 1.052 1.147; C 1.951 1.710 2.394; C 1.712 0.765 3.565; C 1.123 2.975 2.536; H 3.532 -2.841 -2.330; H 3.134 -2.849 -0.602; H 1.848 -2.719 -1.806; H 4.013 -0.636 -1.281; H 2.771 0.791 -2.865; H 1.601 -0.503 -3.142; H 3.280 -0.702 -3.674; H 3.612 0.609 0.590; H 3.015 1.990 2.381; H 2.356 -0.113 3.491; H 0.676 0.418 3.556; H 1.911 1.262 4.517; H 1.361 3.494 3.466; H 0.060 2.724 2.552; H 1.302 3.657 1.703"}}, {"species": "HiPr-fmd", "name": "N,N'-diisopropylformamidine", "formula": "C7H16N2", "smiles": "CC(C)N=CNC(C)C", "spin": "singlet"}], "run_times": ["search over shapes, conformers and spins, with the learned potential OrbMol-v2, 4 runs (3 to 73 atoms): 13 to 1,486 s each on 4 vCPUs (AMD EPYC, Intel Xeon).", "PBE0-D3(BJ) relaxations and vibrations, in the DFT code (73 atoms): 75 s on one H100.", "single points in four functionals, with PBE0's charges and bond orders, in the DFT code, 3 runs (73 to 76 atoms): 66 to 68 s each on one H200.", "PBE0-D3(BJ) relaxations and vibrations, in the DFT code (3 atoms): 7 s on 4 vCPUs (AMD EPYC).", "single points in four functionals, with PBE0's charges and bond orders, in the DFT code, 2 runs (3 atoms): 9 to 13 s each on 4 vCPUs (AMD EPYC).", "PBE0-D3(BJ) relaxations and vibrations, in the DFT code (51 atoms): 863 s on 32 vCPUs (AMD EPYC).", "single points in four functionals, with PBE0's charges and bond orders, in the DFT code (51 atoms): 432 s on 32 vCPUs (Intel Xeon).", "PBE0-D3(BJ) relaxations and vibrations, in the DFT code (25 atoms): 99 s on 8 vCPUs (AMD EPYC).", "single points in four functionals, with PBE0's charges and bond orders, in the DFT code (25 atoms): 102 s on 8 vCPUs (AMD EPYC).", "PBE0 single points without and with spin–orbit coupling, in the DFT code, 3 runs (73 to 76 atoms): 67 to 82 s each on 32 vCPUs (AMD EPYC).", "PBE0 single points without and with spin–orbit coupling, in the DFT code, 2 runs (3 atoms): 3 to 5 s each on 4 vCPUs (AMD EPYC).", "PBE0 single points without and with spin–orbit coupling, in the DFT code (51 atoms): 55 s on 16 vCPUs (AMD EPYC).", "PBE0 single points without and with spin–orbit coupling, in the DFT code (25 atoms): 17 s on 8 vCPUs (AMD EPYC).", "search for the saddle point, with the learned potential OrbMol-v2 (76 atoms): 7,189 s on 4 vCPUs (AMD EPYC).", "PBE0-D3(BJ) saddle search and vibrations, in the DFT code (76 atoms): 19 s on one H200.", "ωB97M-V saddle search, relaxations and vibrations, in the DFT code (76 atoms): 210 s on one H200."]}